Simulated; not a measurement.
{"material": "amorphous GeO₂", "defect": "interstitial F", "method": "These results are calculated by density functional theory, in the hybrid HSE06 unless a key names another functional. The film is modelled by 6 periodic cells, with no surface, which were chosen from 11 for a low energy and a wide gap. First the learned potential PET-MAD-S 1.6 quenched them from the melt at about 60 K/ps, with springs to keep hot anions from pairing. r²SCAN then aged each by keeping whichever of over 100 local disturbances lowered it, and r²SCAN+rVV10 relaxed it to zero stress. Plain r²SCAN then relaxed its atoms once more. Each site is a random hollow of a cell. The film only relaxes about the defect, and isn't melted or annealed with it, so an impurity that was there during growth may be bonded otherwise. The search can move the defect by a bond or more, and to another place at each charge. Our plane-wave PAW DFT code relaxed each charge at fixed volume and spin, first in r²SCAN (500 eV) from distorted starts and from the neighbouring charges' structures, and then in HSE06 (450 eV) from the best of those, at the k-point (¼, ¼, ¼), with Γ too for the band edges. Spin–orbit coupling and zero-point motion are left out. Charged cells have Kumagai and Oba's correction, and vertical levels that of Gake et al., both in our own code, with the film's dielectric constants from perturbation theory in r²SCAN, at Γ in one to three of its cells.", "known_error": "In our tests, mostly on vacancies, H and main-group guests in oxides and nitrides, a site's thermodynamic level in HSE06 moved by 0.05 eV in VASP at the same structures (root mean square), by 0.2 in a cell four times as large, and by 0.2 with 60% more starts, which moved a mean of six sites by 0.1. Most hardly moved, and a few by 1 eV or more. Those starts moved HSE06's vertical levels by 0.4 eV, and formation energies in both HSE06 and r²SCAN by 0.2, apart from two sites in Si₃N₄. Where we compared them, HSE06's gaps of such cells lay from about 1.5 eV under measured ones (SiO₂ and AlN) to about 1 over (Nb₂O₅), so whether a level near an edge is in a real film's gap isn't settled.", "check_against_measurements": "In HSE06, eleven vertical levels in amorphous oxides were 0.9 eV from measured absorption, photoemission and detrapping energies (root mean square), which misses our bar of 0.6, though an absorption also has the attraction that these leave out. The error in a change was 1.2 eV, against 2.1 for predicting none. HSE06's thermodynamic levels in two silicate glasses failed against redox potentials in melts: under 80% of pairs were in order, and changes were worse than predicting none. A melt compensates each charge and these cells don't, and the errors follow the defect's charge, by about 1 eV for each unit.", "definitions": "A level is the Fermi level at which two relaxed charges are equal in energy, whatever barrier lies between them. A vertical level keeps the atoms of its first charge, and has no attraction between electron and hole. Each method's edges are its own highest filled and lowest empty levels of the same cell with nothing added. They can be tail states, and they and the film's own traps can lie on the miscoordinated atoms that a fast quench leaves. U is the level at which a charge gains an electron less that at which it loses one. It is given only at sites where every carrier is on or beside the defect, so its mean needn't be the difference of the mean levels. A carrier counts as spread if under about half of it lies in a sphere of 15 atoms' volume. So small a cell can't hold a shallow, hydrogen-like state. A state with no unpaired electron is spin-restricted. Each method has its own state of each charge, which is the lowest that it found, except that one with a spread carrier has to be 0.7 eV lower to count, and one with a carrier trapped elsewhere 0.5 eV. Charges that weren't tried can be lower, as the film itself can trap further carriers. A bond is any contact within 0.45 Å of the covalent radii's sum that no third atom bridges at over 80°. Formation energies have the Fermi level at the method's own valence edge, and exchange atoms with F₂ molecules. They leave out what the glass itself gained, where undoing the defect shows a gain. An atom's spin or share is that in its Voronoi cell.", "charges_tried": ["0", "−1"], "site": "4 of 6", "place_angstrom": [11.21, 2.52, 0.99], "the_host_cells_atoms_by_number_of_bonds_in_r2scan": {"Ge": {"4": 35, "5": 1}, "O": {"2": 71, "3": 1}}, "structure_before_relaxing_made_from_the_r2scan_host": {"lattice_angstrom": [[11.869, 0.055, -0.05], [0.055, 12.059, -0.165], [-0.05, -0.165, 12.231]], "positions_angstrom": {"Ge1": [2.55, 2.88, 2.69], "Ge2": [0.16, 8.13, 9.55], "Ge3": [2.22, 9.86, 6.77], "Ge4": [2.23, 8.12, 4.3], "Ge5": [9.19, 2.96, 6.04], "Ge6": [11.21, 7.44, 3.66], "Ge7": [11.16, 3.97, 8.07], "Ge8": [5.9, 1.23, 11.0], "Ge9": [8.82, 8.25, 9.52], "Ge10": [4.68, 5.85, 8.45], "Ge11": [6.89, 10.37, 10.67], "Ge12": [6.5, 4.24, 6.69], "Ge13": [1.86, 4.73, -0.04], "Ge14": [11.54, 9.73, 1.49], "Ge15": [11.7, 7.22, 0.14], "Ge16": [7.9, 3.45, 0.23], "Ge17": [6.11, 8.48, 0.77], "Ge18": [5.13, 2.55, 4.39], "Ge19": [2.1, 11.96, 1.6], "Ge20": [2.7, 9.53, 9.87], "Ge21": [6.92, 7.27, 6.94], "Ge22": [1.34, 5.29, 4.46], "Ge23": [8.05, 2.07, 3.3], "Ge24": [4.08, 11.91, 5.46], "Ge25": [1.48, 6.04, 7.77], "Ge26": [4.33, 10.14, 2.8], "Ge27": [8.66, 8.74, 4.87], "Ge28": [9.0, 0.45, 7.82], "Ge29": [9.6, 11.22, 3.54], "Ge30": [2.97, 0.39, 11.22], "Ge31": [4.07, 6.73, 11.26], "Ge32": [6.05, 11.85, 8.08], "Ge33": [10.84, 10.35, 6.32], "Ge34": [8.56, 6.64, -0.04], "Ge35": [0.94, 2.29, 9.94], "Ge36": [9.85, 2.2, 10.27], "O37": [4.37, 1.22, 11.84], "O38": [3.28, 5.21, 11.53], "O39": [9.49, 7.68, 3.72], "O40": [2.87, 8.48, 5.87], "O41": [5.21, 7.05, 7.27], "O42": [9.08, 0.69, 3.06], "O43": [11.48, 9.03, -0.09], "O44": [8.48, 9.67, 10.5], "O45": [2.34, 1.27, 9.86], "O46": [1.59, 5.37, 6.18], "O47": [4.82, 11.51, 6.96], "O48": [8.25, 10.3, 4.19], "O49": [10.06, 11.11, 7.69], "O50": [2.01, 1.22, 2.9], "O51": [0.86, 10.82, 2.06], "O52": [10.17, 6.46, 0.57], "O53": [7.54, 5.65, 6.63], "O54": [7.71, 5.16, 0.26], "O55": [5.86, 9.32, 11.59], "O56": [7.14, 8.13, 5.43], "O57": [6.97, 11.96, 11.39], "O58": [2.97, 5.57, 8.55], "O59": [11.41, 1.43, 10.43], "O60": [11.81, 8.03, 2.08], "O61": [10.42, 8.44, 8.9], "O62": [5.25, 6.39, 10.01], "O63": [7.65, 2.96, 6.9], "O64": [6.16, 10.44, 9.09], "O65": [4.88, 11.04, 4.17], "O66": [0.99, 5.97, 0.82], "O67": [6.55, 1.58, 4.04], "O68": [5.6, 1.16, 9.27], "O69": [3.53, 10.83, 10.68], "O70": [0.2, 6.82, 10.7], "O71": [10.42, 4.11, 6.49], "O72": [7.63, 2.86, 1.83], "O73": [0.49, 8.37, 4.62], "O74": [2.22, 3.44, 1.09], "O75": [8.57, 6.8, 10.47], "O76": [0.52, 10.03, 7.06], "O77": [4.27, 3.02, 2.95], "O78": [3.05, 8.03, 10.7], "O79": [5.58, 4.02, 5.22], "O80": [4.06, 1.57, 5.38], "O81": [1.22, 7.71, 8.17], "O82": [4.9, 7.24, 0.55], "O83": [5.77, 9.34, 2.24], "O84": [9.91, 8.88, 6.08], "O85": [9.36, 2.65, 11.87], "O86": [0.59, 2.75, 8.27], "O87": [3.69, 11.22, 1.59], "O88": [1.74, 0.5, 0.17], "O89": [1.66, 3.67, 3.96], "O90": [2.48, 11.26, 5.71], "O91": [5.43, 4.32, 8.06], "O92": [10.85, 11.23, 4.78], "O93": [9.81, 1.43, 6.62], "O94": [7.74, 8.15, 8.17], "O95": [8.78, 1.07, 9.45], "O96": [2.99, 9.04, 3.05], "O97": [2.46, 6.46, 3.79], "O98": [8.94, 3.17, 4.34], "O99": [7.73, 7.87, 0.89], "O100": [10.05, 10.32, 2.1], "O101": [0.96, 9.63, 10.01], "O102": [9.92, 3.64, 9.26], "O103": [11.85, 5.51, 8.38], "O104": [7.47, 12.08, 7.09], "O105": [0.98, 3.76, 10.89], "O106": [3.17, 9.77, 8.22], "O107": [11.57, 5.76, 3.92], "O108": [6.6, 2.77, 11.36], "F109": [11.21, 2.52, 0.99]}}, "gap_in_hse06_ev": 5.14, "gap_in_r2scan_ev": 3.87, "levels": [{"charges": "0/−1", "above_valence_edge_in_hse06_ev": 1.51, "below_conduction_edge_in_hse06_ev": 3.63, "above_valence_edge_in_r2scan_ev": 0.71}], "vertical_levels": [{"from_charge": "0", "to_charge": "−1", "above_valence_edge_in_hse06_ev": 3.7, "below_conduction_edge_in_hse06_ev": 1.44}], "states_in_hse06": [{"charge": "0", "unpaired_electrons": 1, "carriers": "on or beside the defect", "lowest_of_the_charges_tried_at_fermi_levels": "below 1.51 eV", "formation_energy_in_hse06_ev": 0.2, "formation_energy_in_r2scan_ev": -0.13, "bonds_of_the_added_F": "Ge at 1.83 Å", "atoms_with_most_spin": [{"atom": "O74", "spin": 0.78, "from_the_added_atom_angstrom": 2.1, "bonds": "Ge at 1.83, Ge at 1.93 Å"}, {"atom": "F109", "spin": 0.22}], "other_minima": [{"uncorrected_energy_over_this_in_hse06_ev": -0.33, "unpaired_electrons": 1, "carriers": "some trapped elsewhere in the film"}], "unpaired_electrons_tried_in_either_method": [1], "starts": {"HSE06": 2, "r²SCAN": 17}, "largest_force_ev_per_angstrom": 0.041, "relaxed_positions_of_atoms_that_moved_over_0.15_angstrom": {"Ge1": [2.36, 2.81, 2.81], "O38": [3.21, 5.3, 11.36], "O43": [11.32, 9.02, -0.14], "O46": [1.18, 5.62, 6.17], "O47": [4.92, 11.39, 6.87], "O50": [2.12, 1.08, 3.03], "O58": [2.96, 5.54, 8.35], "O74": [2.62, 3.69, 1.11], "O77": [4.14, 2.95, 2.97], "O88": [1.83, 0.68, 0.25], "O89": [1.82, 3.66, 4.24], "O105": [0.95, 3.68, 11.03], "O107": [11.65, 5.73, 3.72], "F109": [12.66, 3.09, 1.84]}}, {"charge": "−1", "unpaired_electrons": 0, "lowest_of_the_charges_tried_at_fermi_levels": "above 1.51 eV", "formation_energy_in_hse06_ev": 1.7, "formation_energy_in_r2scan_ev": 0.58, "correction_included_in_hse06_ev": 0.26, "bonds_of_the_added_F": "Ge at 1.80 Å", "unpaired_electrons_tried_in_either_method": [0], "starts": {"HSE06": 1, "r²SCAN": 15}, "largest_force_ev_per_angstrom": 0.018, "relaxed_positions_of_atoms_that_moved_over_0.15_angstrom": {"Ge8": [6.09, 1.31, 11.13], "Ge16": [8.19, 3.44, 0.48], "Ge30": [3.11, 0.46, 11.24], "O37": [4.51, 1.23, 11.91], "O42": [9.13, 0.76, 3.22], "O45": [2.45, 1.38, 9.91], "O47": [4.73, 11.72, 7.13], "O59": [11.49, 1.36, 10.32], "O65": [4.93, 10.92, 4.35], "O68": [5.72, 1.19, 9.41], "O72": [7.36, 2.5, 1.76], "O85": [9.48, 2.44, 11.88], "O87": [3.76, 11.29, 1.76], "O98": [8.78, 3.23, 4.36], "O108": [6.9, 2.76, 11.44], "F109": [9.37, 3.97, 1.72]}}]}